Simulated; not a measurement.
{"formula": "GaAl3N4", "space_group": "Pmn2_1", "property": "point defect", "of": {"defect": "Mg on Ga's site"}, "method": {"name": "r²SCAN supercell at one k-point, searched from several starting structures in PBEsol, corrected for its size, and set against HSE06's band edges", "program": "VASP 6.6.1, with our DFT code for the band edges and the permittivity, and pydefect 0.10.1 for the correction", "known_error": "Twenty-four acceptors' levels were 0.26 eV from measured ones on average, and mostly too deep, and localised holes were up to 0.8 eV too deep; formation energies were 0.5 eV off for Schottky and Frenkel pairs, nearly all in halides, and a like calculation of neutral oxygen vacancies was 0.8 eV off."}, "notes": ["Charges from +1 to −1 were calculated, in a supercell of 64 atoms whose images lie 9.7 Å apart. There, at one mean-value k-point, away from Γ, VASP relaxed seven defect structures with PBEsol, and then, with r²SCAN, the best at each charge that the defect held. A relaxation stops, often at its first step in the second functional, once it is predicted to gain under 4 meV more in the first or 8 meV in the second, and that gain is counted. One that runs out of steps may have up to 50 meV left. The size correction (after Kumagai and Oba) uses a static permittivity of 8.1 to 9.4 by axis.", "The remaining notes are on the crystal's structure and ground state.", "The gap in r²SCAN is typically 20 to 30% too narrow, by our tests."], "caution": "Some of these results are doubtful; see the notes after them.", "structure": {"cell": {"a": 6.248, "b": 5.41, "c": 5.039}, "sites": [["Ga", "2a", 0, 0.1661, 0], ["Al", "2a", 0, 0.8314, 0.4996], ["Al", "4b", 0.2499, 0.3339, 0.4995], ["N", "2a", 0, 0.1651, 0.3899], ["N", "2a", 0, 0.8248, 0.876], ["N", "4b", 0.2444, 0.6631, 0.3758]], "relaxed_in": "r²SCAN", "starting_structure": "a calculated one from the Alexandria database"}, "values": {"host_band_gap_eV": 4.96, "stable_charges": [0, -1], "further_charges_may_be_stable": true, "transition_levels": [{"charges": "0/-1", "above_valence_band_eV": 0.92, "below_conduction_band_eV": 4.05, "kind": "hole localised at the defect"}], "formation_energy_with_fermi_level_at_valence_band_top_eV": {"0": 2.04, "-1": 2.96}, "formation_energy_with_fermi_level_in_mid_gap_eV": 0.47, "growth_for_these_energies": {"favours_the_defect": "most", "chemical_potentials_from_elements_at_0_K_eV": {"Mg": -0.85, "Ga": -0.28}, "in_equilibrium_with": ["N₂ gas at 1000 K and 1 bar", "solid AlN from the Materials Project", "solid Mg₃N₂ from the Materials Project"]}, "unpaired_electrons": {"0": 1, "-1": 0}, "capture_of_a_carrier": {"charge_before": 0, "captures": "electron", "zero_phonon_line_eV": 4.05, "relaxation_energy_eV": 0.62, "mean_phonon_energy_meV": 74, "huang_rhys_factor": 8.3, "classical_barrier_to_nonradiative_capture_eV": 4.78, "emission_peak_if_radiative_eV": 3.43, "emission_width_at_300_K_eV": 0.53}}, "ground_state": {"method": "r²SCAN", "program": "our DFT code", "energy_above_hull_meV_per_atom": 2, "magnetic_order": "none"}, "notes_on_the_results": {"notes": ["Aligned by the mean electrostatic potential, HSE06's valence-band top lies 0.64 eV below r²SCAN's, and its conduction-band bottom 0.12 eV above r²SCAN's, whose gap is 4.20 eV with the supercell's settings. Unless it is said below, a deep level stays put while those edges move, so its depth changes by that edge's shift.", "At the level (0/−1) the hole is localised on a single N (one with 3 Al and 1 Mg neighbours). Its energy is taken from the orbital that it empties, in the distorted cell with that orbital filled, since r²SCAN would spread it out, and moves with the valence-band top from r²SCAN to HSE06. It isn't known whether the defect can turn positive, since no starting structure put a second hole into the first one's distortion.", "At a charge of −1, it has 4 N at 2.02 to 2.05 Å, where Ga had 4 N at 1.95 Å. At a charge of 0 the defect has the localised hole. 56% of its orbital is on one N, with 8% on another N nearby. The first N's 3 bonds to Al, of 1.85 Å, lengthen by 0.06 Å, and its bond to Mg, of 2.02 Å, lengthens by 0.14 Å.", "These energies put the crystal 2 meV per atom above its competing phases of other formulas, which is within the functional's error, so it is taken as level with them, which narrows the chemical potentials' range or fixes them.", "At a charge of 0 the defect can capture an electron from the conduction-band bottom, which frees 4.05 eV. The atoms then move, by 0.9 amu^½ Å in mass-weighted distance, and give 0.62 eV to phonons, so the emission peaks at 3.43 eV. Of that relaxation, 0.21 eV is the correction for the cell's size, mostly for the ions' polarisation beyond it. The motion and its forces are only those within the cell. By the forces that set off that motion, the phonons' mean energy is 74 meV, and so the Huang–Rhys factor is 8.3. That makes the band 0.50 eV wide at half its height in the cold, and 0.53 eV at 300 K. The two states' parabolas cross 4.8 eV up, which is the classical barrier to capture without light. Any error in HSE06's gap passes into these energies. Stiff modes rule the phonons' mean energy, so the Huang–Rhys factor is a lower bound. In our tests in GaN, this method's emission peaks were 0.15 to 0.9 eV too low.", "With the Fermi level at the valence-band top, the formation energy is 4.35 eV at a charge of +1. By these runs that charge is never stable, and in a larger cell the defect may not keep it.", "N₂ is taken as no richer than at 1000 K and 1 bar, and all else is at 0 K. With the Fermi level less than 2.01 eV below the conduction-band bottom its energy is below zero, so it would form until it had pushed the Fermi level back.", "Only the nearest neighbours are listed, so longer bonds may be left out. HSE06 often makes so wide a gap too narrow, by a few tenths of an eV or, in the widest, by over 2 eV, so levels may lie further from one edge or both than is given, and one just inside the true gap may be missed. The edges' error also passes into the formation energies of charged states, and of those with a shallow or localised carrier."]}, "run_times": {"this_property": ["Our DFT code, r²SCAN single point (16 atoms, 54 k-points): 5 s on 4 vCPUs (AMD EPYC).", "Our DFT code, HSE06 single point (16 atoms, 36 k-points): 19 s on 16 vCPUs (AMD EPYC).", "Our DFT code, r²SCAN single point with band energies (16 atoms, 108 k-points, bands at 4 k-points): 7 s on 4 vCPUs (AMD EPYC).", "Our DFT code, r²SCAN DFPT Γ-point phonons, permittivity and Born charges with their ground state (16 atoms, 54 k-points, further k-points of its own for the field's response): 25 s on 16 vCPUs (AMD EPYC).", "pydefect, finite-size charge corrections, 9 runs: 2 to 3 s each on 4 vCPUs (AMD EPYC), summing to 22 s.", "Its runs, timed or not, include those on the perfect crystal, and any on an element, but not those behind its hull of competing phases."]}}